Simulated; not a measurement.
{"formula": "La5AuGa2", "space_group": "I4/mcm", "property": "plasma frequency and Fermi velocity", "method": {"name": "r²SCAN", "program": "The DFT code and BoltzTraP2 26.3.1", "known_error": "In our tests on 28 metals, its plasma frequencies missed the measured ones by 13% in the median and were mostly too high, most of all in the magnets Fe and FeSn, at 1.7 and 2.6 times the measured."}, "notes": ["BoltzTraP2 interpolated the bands from 5517 irreducible k-points. The sums over the Fermi surface are at 300 K, without spin–orbit coupling. The plasma frequency is Drude's, unscreened. All electrons are taken to have one mean free path λ, which isn't calculated. Correlations that make electrons heavier are left out.", "These are the figures of the magnetic order that is given, and can change much with that order."], "caution": "The crystal's structure or ground state is in some doubt; see the notes after the results.", "structure": {"cell": {"a": 7.869, "c": 15.448}, "sites": [["La", "4c", 0, 0, 0], ["La", "16l", 0.1752, 0.6752, 0.149], ["Au", "4a", 0, 0, 0.25], ["Ga", "8h", 0.3856, 0.8856, 0]], "relaxed_in": "r²SCAN", "starting_structure": "a calculated one from the Alexandria database"}, "values": {"plasma_frequency_eV": 2.09, "rms_fermi_velocity_1e5_m_per_s": 2.34, "resistivity_times_mean_free_path_1e-16_ohm_m2": 29.0, "lowest_plasma_frequency_eV": 1.49, "highest_plasma_frequency_eV": 2.34, "resistivity_times_mean_free_path_along_best_axis_1e-16_ohm_m2": 23.9, "resistivity_times_mean_free_path_along_worst_axis_1e-16_ohm_m2": 50.3, "spin_polarisation_of_current_percent": -6}, "ground_state": {"method": "r²SCAN", "program": "dft", "energy_above_hull_meV_per_atom": 40, "magnetic_order": "ferromagnetic", "kind_of_order_is_decided_in_this_method": false}, "notes_on_the_results": {"notes": ["The plasma frequency is 2.34 eV in the ab plane and 1.49 along c, with a root mean square of 2.09.", "The resistivity times λ is 23.9 × 10⁻¹⁶ Ω m² in the ab plane and 50.3 along c, with a harmonic mean of 29.0.", "The mean plasma frequency is 1.43 eV for the majority spin and 1.52 eV for the minority spin, which add in squares. In these sums the two spins have 0.36 and 0.55 states per eV and atom, with root-mean-square velocities of 2.55 and 2.19 × 10⁵ m/s. With one relaxation time, the current's spin polarisation is 6%, in favour of the minority spin.", "The remaining notes are on the crystal's structure and ground state.", "The magnetic order is undecided, since a rougher run with opposed spins, which are slight within the atomic spheres, ended near or below parallel spins and wasn't followed up. DFT often gives a metal weak moments that the real one lacks, so this one's may not be real."]}, "run_times": {"this_property": ["r²SCAN single point with band energies, 27 runs (16 atoms, 200 k-points, spin-polarised): from 42 s (bands at 20 k-points) to 3.8 min (bands at 320 k-points) on 16 vCPUs (AMD EPYC), summing to 59 min.", "BoltzTraP2, band interpolation and Boltzmann transport, 6 runs (16 atoms, 25 bands): from 4 s (20 irreducible k-points) to 51 s (2,041 irreducible k-points) on 4 vCPUs (AMD EPYC), summing to 86 s.", "BoltzTraP2, band interpolation and Boltzmann transport (16 atoms, 25 bands, 5,517 irreducible k-points): 2.7 min on 32 vCPUs (AMD EPYC).", "Together these used 17 vCPU-hours."]}}